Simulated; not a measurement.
{"series": "Core levels of the products of the adsorption of the hydrides of Si, P, S and Cl on bare amorphous HfO₂", "what_changes": "the element", "about": "These values are gathered from the members' own records, and the series may have further members that aren't given here. A pair of members is compared in the methods that have both. The methods disagree on it if two put it in opposite orders, each by more than any stated margin, and it's otherwise too close to tell if one is within that margin. Signs are counted likewise. A percentage is null where the mean size is within the margin. Agreement between methods doesn't show that they're right.", "quantities": [{"quantity": "shift of the named atom's line from the free molecule's, in eV", "methods_and_checks": ["Plane-wave PAW DFT in VASP 6.6.1, as the difference of total energies with and without a core hole, corrected on a surface for the hole's periodic images. Each functional takes the same structure, which r²SCAN+rVV10 in our DFT code relaxed, mostly from a learned potential's proposal. Each element's binding energies are tied to one measured line, so the functionals' agreement on their size shows little, and it's their changes between members that test them. The runs have a frozen core, and on our test molecules r²SCAN's 2p shifts of Al, Si, P and S were on average 6 to 7% larger than all-electron PySCF's, by up to 0.6 eV, and some metals' were off by as large a share or more. A small shift whose initial- and final-state parts nearly cancel can be off by a larger one. A member with unlike atoms of an element gives the sort that its note names. Unless the quantity names an element, that atom can be of another element from one member to the next, as the one that binds comes first. Outside metals each face has its own zero, its vacuum level, so a change of binding energy between faces includes that of their potentials, and spectra wouldn't show it as it stands. Members can differ in their site and coverage, and their own records have the known errors."], "members": [{"member": "H2S", "note": "2p3/2 of S in SH, bonded to H, and to Hf of the surface; counted from free H2S's S bonded to 2 H; its sort is unchecked against measurements", "r²SCAN": -3.3, "HSE06": -3.27, "PBEsol": -3.22}, {"member": "HCl", "note": "2p3/2 of Cl, bonded to Hf of the surface; counted from free HCl's Cl bonded to H; its sort is unchecked against measurements", "r²SCAN": -3.79, "HSE06": -3.78, "PBEsol": -3.74}], "agreement": {"margin": 0.1, "all methods": {"on_each_member's_sign": {"agree": 2, "disagree": 0}, "on_each_pair's_order": {"agree": 1, "disagree": 0}}, "HSE06 against r²SCAN": {"on_each_member's_sign": {"agree": 2, "disagree": 0}, "on_each_pair's_order": {"agree": 1, "disagree": 0}, "mean_difference": 0.02, "mean_absolute_difference_as_percent_of_the_mean_size": 0.6, "mean_absolute_difference_in_changes_between_members_as_percent_of_their_mean_size": 4.1}, "PBEsol against r²SCAN": {"on_each_member's_sign": {"agree": 2, "disagree": 0}, "on_each_pair's_order": {"agree": 1, "disagree": 0}, "mean_difference": 0.065, "mean_absolute_difference_as_percent_of_the_mean_size": 1.8, "mean_absolute_difference_in_changes_between_members_as_percent_of_their_mean_size": 6.1}}}, {"quantity": "shift from the substrate's own line, of a surface atom that the species has changed, in eV", "methods_and_checks": ["Plane-wave PAW DFT in VASP 6.6.1, as the difference of total energies with and without a core hole, corrected on a surface for the hole's periodic images. Each functional takes the same structure, which r²SCAN+rVV10 in our DFT code relaxed, mostly from a learned potential's proposal. Each element's binding energies are tied to one measured line, so the functionals' agreement on their size shows little, and it's their changes between members that test them. The runs have a frozen core, and on our test molecules r²SCAN's 2p shifts of Al, Si, P and S were on average 6 to 7% larger than all-electron PySCF's, by up to 0.6 eV, and some metals' were off by as large a share or more. A small shift whose initial- and final-state parts nearly cancel can be off by a larger one. A member with unlike atoms of an element gives the sort that its note names. Unless the quantity names an element, that atom can be of another element from one member to the next, as the one that binds comes first. Outside metals each face has its own zero, its vacuum level, so a change of binding energy between faces includes that of their potentials, and spectra wouldn't show it as it stands. Members can differ in their site and coverage, and their own records have the known errors."], "members": [{"member": "H2S", "note": "4f7/2 of surface Hf bonded to 5 O, and to S of the species; its sort is unchecked against measurements", "r²SCAN": 0.01, "HSE06": 0.0, "PBEsol": 0.01}, {"member": "HCl", "note": "4f7/2 of surface Hf bonded to 5 O, and to Cl of the species; its sort is unchecked against measurements", "r²SCAN": 0.31, "HSE06": 0.31, "PBEsol": 0.28}], "agreement": {"margin": 0.1, "all methods": {"on_each_member's_sign": {"agree": 1, "disagree": 0, "too_close_to_tell": 1}, "on_each_pair's_order": {"agree": 1, "disagree": 0}}, "HSE06 against r²SCAN": {"on_each_member's_sign": {"agree": 1, "disagree": 0, "too_close_to_tell": 1}, "on_each_pair's_order": {"agree": 1, "disagree": 0}, "mean_difference": -0.005, "mean_absolute_difference_as_percent_of_the_mean_size": 3.1, "mean_absolute_difference_in_changes_between_members_as_percent_of_their_mean_size": 3.3}, "PBEsol against r²SCAN": {"on_each_member's_sign": {"agree": 1, "disagree": 0, "too_close_to_tell": 1}, "on_each_pair's_order": {"agree": 1, "disagree": 0}, "mean_difference": -0.015, "mean_absolute_difference_as_percent_of_the_mean_size": 9.4, "mean_absolute_difference_in_changes_between_members_as_percent_of_their_mean_size": 10.0}}}]}